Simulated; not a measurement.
{"material": "amorphous La₀.₆Si₀.₄O₁.₄₆N₀.₁₆ on 4H-SiC", "family": "amorphous insulators on GaN and silicon carbide", "design": {"channel": "4H-SiC", "host": "La", "guest": "Si", "share": 0.4, "nitrogen": 0.1}, "what": "one cell of amorphous La₀.₆Si₀.₄O₁.₄₆N₀.₁₆", "formula": "La24N6O59Si16", "method": "Quenched from the melt with the learned potential PET-MAD, which also gave the vibrations, and relaxed with its cell in r²SCAN (our DFT code). The gap with vibrations is from one snapshot, so its difference from the gap at rest is noisy. A gap is at Γ. It passes over one filled level for every 20 anions, and up to as many empty ones that are spread over fewer than ten atoms. The optical permittivity is from r²SCAN in VASP.", "check_against_measurements": {"summary": "Barriers for holes were compared with 18 photoemission values from three groups, mostly of simple oxides on GaN. A change of insulator within one group's values was 0.63 eV off, against 1.03 eV for predicting no change, but among the metal oxides alone it was hardly better than predicting no change. Barriers for electrons failed the same check (1.6 eV off, no better than no change), and oxynitrides, the interface's own dipole and the other properties are unchecked.", "properties": {"barrier for holes": {"bar": "missed, with an error in a change of 0.63 eV, where 0.5 was allowed and predicting no change gives 1.03", "least_change_taken_as_resolved": "0.65 eV"}}, "failed": {"barrier for electrons": "an error in a change of 1.63 eV, against a bar of 0.50 and 1.60 for predicting no change"}}, "known_limit": "Against 12 measured cases on GaN and SiC, ten of this method's conduction edges were within about 0.8 eV, as often high as low. MgO's was about 3 eV too low, and that of an oxide of Al and Ti 1.5 eV too high. So a change in the barrier for electrons between insulators was no better than predicting none.", "caveats": ["By our own rule, a cell is partly crystallised if its cations' strongest Bragg peak is over half a perfect crystal's. Glassy ones have 0.15 to 0.4 of it, and some lie between.", "The hybrid's gaps of these glasses can miss those of real films by about 2 eV either way. Silica's is 9.9 eV against a measured 8.9 (Afanas'ev and Stesmans, 2000), and MgO's barriers on GaN are 2.3 eV for holes and 0.1 for electrons, against a measured 1.2 and 2.8 (Supardan and colleagues, 2019)."], "quench_ps": 14.1, "partly_crystallised": false, "density_g_cm3": 5.158, "optical_permittivity_zz": 3.69, "gap_ev": {"r2scan": 3.838, "hse06": 4.826, "dielectric_dependent_pbe0": 5.757, "dielectric_dependent_pbe0_with_vibrations": 5.511}, "cations": {"La": {"anions_around": 7.333, "median_bond_angstrom": 2.545}, "Si": {"anions_around": 4.0, "median_bond_angstrom": 1.647}}, "largest_force_left_ev_angstrom": 0.061, "structure_from_learned_potential": {"lattice_angstrom": [[11.587, 0.0, 0.0], [0.0, 11.587, 0.0], [0.0, 0.0, 11.587]], "sites_fractional": [["O", 0.1732, 0.3234, 0.2301], ["La", 0.4178, 0.9095, 0.5339], ["La", 0.2515, 0.6778, 0.0344], ["Si", 0.0798, 0.4819, 0.6801], ["La", 0.011, 0.2257, 0.1133], ["O", 0.7993, 0.5639, 0.5132], ["N", 0.5685, 0.4595, 0.9014], ["La", 0.6607, 0.218, 0.5249], ["O", 0.8003, 0.5643, 0.8535], ["O", 0.4765, 0.0595, 0.2005], ["La", 0.9487, 0.0189, 0.442], ["O", 0.7405, 0.2927, 0.7796], ["O", 0.5485, 0.066, 0.4202], ["La", 0.415, 0.5667, 0.5749], ["O", 0.9728, 0.6573, 0.9746], ["O", 0.4907, 0.7322, 0.4718], ["O", 0.5461, 0.3687, 0.6139], ["O", 0.591, 0.6172, 0.077], ["O", 0.8433, 0.3501, 0.5661], ["La", 0.9468, 0.6993, 0.3733], ["O", 0.7646, 0.8446, 0.1054], ["O", 0.9288, 0.8257, 0.5219], ["La", 0.7343, 0.0233, 0.9992], ["O", 0.3411, 0.4697, 0.4135], ["O", 0.689, 0.0868, 0.2248], ["O", 0.6469, 0.2925, 0.33], ["O", 0.2315, 0.0849, 0.722], ["Si", 0.1745, 0.239, 0.3469], ["O", 0.596, 0.1005, 0.6957], ["O", 0.7477, 0.6979, 0.293], ["O", 0.3239, 0.8668, 0.3592], ["La", 0.6865, 0.7397, 0.5202], ["Si", 0.0035, 0.5566, 0.0772], ["Si", 0.6969, 0.0053, 0.6776], ["O", 0.7817, 0.9742, 0.7899], ["O", 0.1116, 0.8585, 0.2985], ["O", 0.3865, 0.0326, 0.0078], ["O", 0.1736, 0.9335, 0.5601], ["Si", 0.5798, 0.02, 0.2916], ["O", 0.8739, 0.1869, 0.9488], ["La", 0.9897, 0.843, 0.1149], ["Si", 0.1252, 0.0285, 0.6503], ["O", 0.0178, 0.5706, 0.7693], ["O", 0.7934, 0.0701, 0.5963], ["N", 0.6144, 0.8794, 0.2948], ["O", 0.0608, 0.136, 0.5858], ["Si", 0.9123, 0.9041, 0.8078], ["La", 0.9155, 0.2017, 0.7458], ["O", 0.4165, 0.8103, 0.0715], ["Si", 0.7458, 0.2064, 0.2756], ["La", 0.7521, 0.3486, 0.9807], ["La", 0.2632, 0.3542, 0.9751], ["O", 0.3408, 0.7624, 0.6549], ["O", 0.1255, 0.4979, 0.0321], ["La", 0.4472, 0.362, 0.2769], ["Si", 0.7425, 0.8327, 0.2424], ["O", 0.9231, 0.4613, 0.3609], ["La", 0.7361, 0.4914, 0.2497], ["O", 0.1635, 0.6971, 0.4463], ["O", 0.3012, 0.1811, 0.3617], ["Si", 0.8946, 0.4587, 0.4966], ["Si", 0.2168, 0.7746, 0.3408], ["O", 0.6011, 0.3985, 0.1244], ["N", 0.0249, 0.9703, 0.7406], ["O", 0.0779, 0.042, 0.1115], ["Si", 0.3246, 0.7639, 0.7935], ["La", 0.1629, 0.0106, 0.9203], ["O", 0.5979, 0.6361, 0.6708], ["N", 0.5859, 0.1652, 0.9946], ["La", 0.7064, 0.4706, 0.6911], ["O", 0.334, 0.3074, 0.7961], ["O", 0.1407, 0.3245, 0.4515], ["La", 0.2358, 0.2734, 0.6283], ["La", 0.5238, 0.2608, 0.8108], ["Si", 0.4415, 0.9037, 0.9713], ["La", 0.6098, 0.6844, 0.8821], ["La", 0.1567, 0.5007, 0.3438], ["La", 0.0839, 0.7638, 0.6431], ["O", 0.8637, 0.8858, 0.2969], ["O", 0.5751, 0.8978, 0.9341], ["O", 0.6307, 0.8949, 0.6254], ["O", 0.1357, 0.2096, 0.957], ["La", 0.4882, 0.7053, 0.2552], ["O", 0.1833, 0.8562, 0.055], ["O", 0.3979, 0.4943, 0.0895], ["Si", 0.4707, 0.1341, 0.0733], ["O", 0.8999, 0.4622, 0.0804], ["N", 0.027, 0.6384, 0.1946], ["O", 0.559, 0.5294, 0.3233], ["O", 0.2728, 0.6795, 0.2517], ["La", 0.2437, 0.0148, 0.2242], ["O", 0.8125, 0.2715, 0.1751], ["O", 0.0139, 0.5144, 0.5555], ["O", 0.0851, 0.1337, 0.3203], ["O", 0.1897, 0.7535, 0.8255], ["Si", 0.5324, 0.491, 0.0396], ["O", 0.0607, 0.35, 0.7183], ["O", 0.2141, 0.5045, 0.6543], ["Si", 0.9173, 0.6412, 0.8447], ["O", 0.3816, 0.2377, 0.1025], ["O", 0.4002, 0.6676, 0.8599], ["O", 0.8213, 0.1661, 0.3842], ["O", 0.9346, 0.9344, 0.9424], ["O", 0.3638, 0.8891, 0.8511], ["N", 0.8975, 0.7651, 0.7741]]}, "structure_after_r2scan": {"lattice_angstrom": [[11.229, -0.2, 0.125], [-0.2, 11.738, 0.01], [0.125, 0.01, 11.756]], "sites_fractional": [["O", 0.1936, 0.3243, 0.24], ["La", 0.4195, 0.9109, 0.5333], ["La", 0.2476, 0.6739, 0.0459], ["Si", 0.0761, 0.4868, 0.6814], ["La", 0.0265, 0.223, 0.1058], ["O", 0.8014, 0.5694, 0.5255], ["N", 0.5487, 0.4408, 0.9079], ["La", 0.6658, 0.2169, 0.5224], ["O", 0.7831, 0.575, 0.8593], ["O", 0.4728, 0.0753, 0.2054], ["La", 0.954, 0.0196, 0.4426], ["O", 0.7468, 0.2925, 0.7848], ["O", 0.5475, 0.0632, 0.4191], ["La", 0.4063, 0.5762, 0.5839], ["O", 0.9711, 0.6588, 0.9686], ["O", 0.4934, 0.7322, 0.4771], ["O", 0.5516, 0.3512, 0.6212], ["O", 0.5919, 0.6056, 0.0761], ["O", 0.8348, 0.3549, 0.5626], ["La", 0.9461, 0.7059, 0.3654], ["O", 0.766, 0.8429, 0.1065], ["O", 0.9224, 0.8242, 0.517], ["La", 0.7405, 0.0207, 0.0011], ["O", 0.3269, 0.46, 0.4393], ["O", 0.6943, 0.0911, 0.2241], ["O", 0.654, 0.2923, 0.3299], ["O", 0.2554, 0.0829, 0.7088], ["Si", 0.1772, 0.239, 0.3527], ["O", 0.5983, 0.0987, 0.6948], ["O", 0.737, 0.7049, 0.2962], ["O", 0.3308, 0.8658, 0.3556], ["La", 0.6947, 0.7395, 0.5373], ["Si", 0.9939, 0.5583, 0.0707], ["Si", 0.7014, 0.0071, 0.6781], ["O", 0.7877, 0.9809, 0.7889], ["O", 0.1125, 0.8506, 0.2956], ["O", 0.3915, 0.0232, 0.0152], ["O", 0.1803, 0.9338, 0.5528], ["Si", 0.5779, 0.0248, 0.2894], ["O", 0.8808, 0.184, 0.9504], ["La", 0.9878, 0.8403, 0.1081], ["Si", 0.14, 0.0292, 0.6451], ["O", 0.9964, 0.569, 0.7618], ["O", 0.8018, 0.0713, 0.5948], ["N", 0.6067, 0.8861, 0.2837], ["O", 0.0747, 0.1347, 0.5843], ["Si", 0.9161, 0.9062, 0.8046], ["La", 0.9224, 0.2003, 0.7496], ["O", 0.4255, 0.8002, 0.0688], ["Si", 0.7559, 0.2089, 0.2761], ["La", 0.7448, 0.3355, 0.985], ["La", 0.2714, 0.3672, 0.9522], ["O", 0.3347, 0.7665, 0.6621], ["O", 0.1125, 0.4902, 0.0249], ["La", 0.4365, 0.356, 0.2813], ["Si", 0.74, 0.8381, 0.2429], ["O", 0.918, 0.475, 0.3634], ["La", 0.7341, 0.493, 0.2453], ["O", 0.1613, 0.6973, 0.4465], ["O", 0.3077, 0.2077, 0.3994], ["Si", 0.8919, 0.4651, 0.4986], ["Si", 0.2203, 0.7727, 0.3416], ["O", 0.5929, 0.3915, 0.129], ["N", 0.0353, 0.9707, 0.7369], ["O", 0.0762, 0.04, 0.1042], ["Si", 0.3134, 0.7631, 0.799], ["La", 0.1688, 0.0102, 0.9123], ["O", 0.5934, 0.6324, 0.6817], ["N", 0.5949, 0.162, 0.9947], ["La", 0.7031, 0.467, 0.6994], ["O", 0.3329, 0.3159, 0.776], ["O", 0.1116, 0.3184, 0.4457], ["La", 0.2454, 0.2813, 0.6046], ["La", 0.5174, 0.2477, 0.8069], ["Si", 0.4455, 0.8985, 0.9733], ["La", 0.6002, 0.6823, 0.8901], ["La", 0.1515, 0.4962, 0.3503], ["La", 0.084, 0.7648, 0.6408], ["O", 0.8664, 0.8907, 0.2935], ["O", 0.5824, 0.8968, 0.9305], ["O", 0.632, 0.8961, 0.6297], ["O", 0.1467, 0.2076, 0.9462], ["La", 0.4939, 0.7025, 0.2597], ["O", 0.1926, 0.8596, 0.0601], ["O", 0.3863, 0.4909, 0.095], ["Si", 0.4717, 0.1358, 0.0721], ["O", 0.8763, 0.4752, 0.0783], ["N", 0.0273, 0.6408, 0.1839], ["O", 0.5486, 0.5234, 0.3206], ["O", 0.2755, 0.6762, 0.2558], ["La", 0.2453, 0.0012, 0.2102], ["O", 0.8277, 0.2728, 0.1752], ["O", 0.0204, 0.511, 0.553], ["O", 0.104, 0.1241, 0.3138], ["O", 0.1731, 0.7612, 0.8282], ["Si", 0.525, 0.4808, 0.0444], ["O", 0.0635, 0.3547, 0.716], ["O", 0.2118, 0.5304, 0.6682], ["Si", 0.9083, 0.647, 0.8434], ["O", 0.3753, 0.2335, 0.0867], ["O", 0.3816, 0.663, 0.8636], ["O", 0.8319, 0.1659, 0.3811], ["O", 0.9404, 0.9334, 0.9375], ["O", 0.3641, 0.8841, 0.8576], ["N", 0.8913, 0.769, 0.7726]]}, "run_times": ["r²SCAN and HSE06 on the channel's crystal in our DFT code (8 atoms): 8 s on 16 vCPUs (Intel Xeon).", "melt, quench and vibrations of the glass with PET-MAD, 6 runs (105 atoms): 1,453 to 2,570 s each on 4 vCPUs (AMD EPYC, Intel Xeon).", "r²SCAN relaxation of the glass in our DFT code, 6 runs (105 atoms): 165 to 677 s each on 16 vCPUs (AMD EPYC).", "levels of the glass in our DFT code, once with HSE06 and twice with dielectric-dependent PBE0, 6 runs (105 atoms): 251 to 598 s each on 16 vCPUs (AMD EPYC, Intel Xeon).", "melt and quench of the insulator on the channel with PET-MAD, 10 runs (271 atoms): 1,059 to 2,061 s each on 16 vCPUs (AMD EPYC).", "r²SCAN relaxation of the stack in our DFT code, 10 runs (367 atoms): 208 to 428 s each on 16 vCPUs (AMD EPYC, Intel Xeon)."]}